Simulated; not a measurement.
{"formula": "Ti4Ru5Sn", "space_group": "P4/mmm", "property": "electric field gradients and quadrupole couplings", "method": {"name": "r²SCAN", "program": "dft", "known_error": "In our tests on 74 crystals, 83 quadrupole couplings of various elements lay typically 10% from the measured ones, and within 25% four times in five, though small ones can be far off."}, "notes": ["The gradients are for atoms at rest. Vzz is the tensor's principal value of largest size. A coupling is the size of eQVzz/h, for the isotope's tabulated quadrupole moment Q (Stone, IAEA, INDC(NDS)-0833, 2021). A site's number counts its element's sites in the structure's order.", "Spin–orbit coupling is left out, which can move the gradients at and beside Sn. In our tests it moved some heavy elements' by next to nothing, and Bi's in Bi₂Se₃ by over half."], "caution": "Some of these results are doubtful; see the notes after them.", "structure": {"cell": {"a": 3.093, "c": 15.459}, "sites": [["Ti", "2g", 0, 0, 0.0985], ["Ti", "2g", 0, 0, 0.2962], ["Ru", "1c", 0.5, 0.5, 0], ["Ru", "2h", 0.5, 0.5, 0.1971], ["Ru", "2h", 0.5, 0.5, 0.3926], ["Sn", "1b", 0, 0, 0.5]], "relaxed_in": "r²SCAN", "starting_structure": "a calculated one from the Alexandria database"}, "values": {"sites": {"Ti1": {"Vzz_1e21_V_per_m2": 0.15, "asymmetry": 0.0, "Vzz_axis": "along c", "isotope": "49Ti", "quadrupole_coupling_size_MHz": 0.906, "highest_NQR_line_MHz": 0.194}, "Ti2": {"Vzz_1e21_V_per_m2": 1.22, "asymmetry": 0.0, "Vzz_axis": "along c", "isotope": "49Ti", "quadrupole_coupling_size_MHz": 7.31, "highest_NQR_line_MHz": 1.57}, "Ru1": {"Vzz_1e21_V_per_m2": -1.95, "asymmetry": 0.0, "isotope": "101Ru", "quadrupole_coupling_size_MHz": 21.7, "highest_NQR_line_MHz": 6.52}, "Ru2": {"Vzz_1e21_V_per_m2": -1.36, "asymmetry": 0.0, "isotope": "101Ru", "quadrupole_coupling_size_MHz": 15.1, "highest_NQR_line_MHz": 4.54}, "Ru3": {"Vzz_1e21_V_per_m2": -2.41, "asymmetry": 0.0, "isotope": "101Ru", "quadrupole_coupling_size_MHz": 26.8, "highest_NQR_line_MHz": 8.04}, "Sn": {"Vzz_1e21_V_per_m2": -7.25, "asymmetry": 0.0}}}, "ground_state": {"method": "r²SCAN", "program": "dft", "energy_above_hull_meV_per_atom": 56, "magnetic_order": "none"}, "notes_on_the_results": {"notes": ["At Ti1, a coarser mesh of k-points changes the gradient by 15%.", "At Ru1, Ru2, Ru3 and Sn, a coarser mesh of k-points may change the gradient by up to a quarter, or by 0.04 × 10²¹ V/m² where it is small."]}, "run_times": {"this_property": ["r²SCAN single point with electric field gradients, 2 runs (10 atoms): 16 s (2,704 k-points) and 16 s (1,350 k-points) on 16 vCPUs (AMD EPYC)."]}}